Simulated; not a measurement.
{"material": "amorphous SiO₂/largely crystalline HfO₂ with an oxide layer of 50% Lu and 50% Y", "family": "dipole layers between amorphous silica and largely crystalline hafnia", "design": {"dopant": "Lu", "codopant": "Y", "share": 50}, "added_cations_1e14_per_cm2": {"Lu": 3.63, "Y": 3.63}, "method": "Learned potentials made this structure. NEP89 quenched the two films, and PET-MAD relaxed them, and then, with every mass set to 25 u, melted the middle of the stack at 5000 K, held it at 3200 K for 4.5 ps, cooled it to 1400 K in 9 ps and then to 100 K, and relaxed it. r²SCAN at 500 eV (PAW, Γ point, dipole correction) then relaxed it for up to 12 steps, towards 0.12 eV/Å. Atoms tagged 0 stayed where the potentials put them, and those tagged 2 moved as one body. The undoped stacks' and crystalline oxides' values were calculated beforehand in the DFT code, with the same PAW files. A threshold shift is the vacuum step of a blank, which is the same stack with a layer of HfO₂, less this stack's.", "check_against_measurements": "This method missed its check: for six elements, differences between mean shifts were 0.32 V off, where 0.25 was allowed and predicting no change gives 0.44. That supports a large change's direction, and not its size. The other quantities are unchecked. No measured shift was compared for Lu. Measured with Y alone, in other stacks: −0.14 V for 0.1 nm of its oxide, and −0.22 V for 0.7 nm (Zheng et al., IEEE Transactions on Electron Devices, 2022).", "limits": "There is no silicon channel, gate metal or fixed charge, and the layer was put at the interface by hand. The potentials have no explicit long-range electrostatics. PET-MAD's energies favour large dipoles more than r²SCAN's do, so it probably exaggerates differences between layers. The slab's free faces can set its gap. The melt's height is fixed by an assumed volume for each oxide, which the added thickness mostly repeats.", "note": "This is one small glass. Its step scatters from glass to glass by 0.6 to 1.2 V, depending on the layer, so only the mean of many is a prediction. A state's shares are as the DFT code divides it among the atoms, and another division would give other shares.", "zero_of_the_shifts": "The blank only adds HfO₂ to HfO₂, which should shift nothing, yet its vacuum step lies 0.26 ± 0.05 V from that of the stack with no layer, for an unknown cause. So the zero of these shifts is unsure by about that much, and those from the blank were mostly more negative than the measured ones.", "threshold_shift_of_all_cells_V": {"mean": -0.373, "standard_error": 0.077, "cells": 128, "mean_from_the_stack_with_no_layer": -0.108}, "r2SCAN": {"vacuum_step_hafnia_less_silica_eV": 0.174, "slab_gap_eV": 3.884, "highest_filled_state_shares": {"Si": 0.0, "O": 0.96, "Hf": 0.04, "Y": 0.0, "Lu": 0.0}, "lowest_empty_state_shares": {"Si": 0.17, "O": 0.71, "Hf": 0.03, "Y": 0.08, "Lu": 0.01}, "threshold_shift_V": -2.575, "largest_force_left_eV_per_angstrom": 0.106, "dopants": {"Lu": {"effective_coordination_number": 5.86, "oxygen_bond_angstrom": 2.224, "share_of_its_oxygens_on_Si": 0.4, "share_of_its_oxygens_on_Hf": 0.7}, "Y": {"effective_coordination_number": 4.63, "oxygen_bond_angstrom": 2.243, "share_of_its_oxygens_on_Si": 0.35, "share_of_its_oxygens_on_Hf": 0.59}}, "Si_O_Si_bridges": 42, "oxygens_on_one_Si": 12, "O_O_bonds": 0}, "structure_from_the_learned_potentials": {"cell_angstrom": [10.5, 10.5, 29.0], "elements": "Si O O O O O Si Si Si O O Si O O O O Si O Si O O Si Si O O O Si O O Si O O Si Si O Si O Si O O Si Si Si O O O O O Si O O O O O O O O O Si O O O Si O Si O Si O O O Si O Hf Hf Hf O O O O O O O O O O O O Hf Hf Hf O O Hf Hf Hf O Hf Hf O Hf Hf O O O O O Hf O O O Hf Hf O Hf O O O Hf O Hf O O O O O O O O Hf O O O O O O Hf Hf Hf O Hf O O O O Y O Lu O Lu O O O Lu O O O O Lu O Y Y Y O O", "tags": "11100010111010010101100000010100011110001100100101010010101101101001010122221122211221111112112221212121112211112111221221111222221221212221112211111111111111111111", "positions_angstrom": [[0.979, 6.111, 16.672], [8.889, 5.321, 9.815], [4.389, 10.252, 9.771], [1.648, 9.165, 5.536], [3.771, 7.743, 5.158], [7.476, 1.032, 5.799], [1.466, 2.601, 12.66], [8.667, 5.42, 8.212], [7.686, 5.132, 10.9], [1.025, 5.832, 11.539], [6.838, 3.851, 10.343], [5.131, 8.196, 5.945], [8.404, 10.026, 13.47], [7.151, 5.95, 8.092], [3.136, 3.356, 7.102], [6.644, 6.448, 10.883], [9.757, 3.975, 6.19], [0.948, 8.737, 19.167], [4.71, 3.02, 7.074], [4.854, 2.571, 11.371], [1.899, 4.529, 9.134], [0.182, 9.459, 6.152], [2.316, 7.725, 5.855], [6.136, 0.165, 7.822], [9.752, 8.157, 5.815], [8.655, 4.036, 7.379], [6.038, 0.501, 6.262], [1.935, 9.829, 10.358], [9.465, 2.635, 5.385], [1.809, 4.704, 10.749], [4.958, 1.707, 6.136], [1.26, 6.576, 5.435], [10.224, 6.617, 6.0], [3.401, 9.221, 10.559], [1.251, 1.03, 12.407], [5.829, 2.646, 10.056], [8.612, 8.141, 11.527], [5.891, 5.716, 7.104], [1.317, 1.88, 8.403], [0.708, 3.971, 6.907], [5.947, 10.324, 9.367], [4.134, 3.72, 12.306], [0.189, 0.71, 8.562], [9.818, 6.382, 7.571], [6.205, 8.338, 12.59], [0.458, 9.828, 7.728], [9.933, 0.17, 5.436], [6.536, 1.15, 10.195], [9.016, 1.282, 6.153], [2.404, 4.163, 19.483], [6.062, 6.858, 5.93], [10.298, 0.498, 10.135], [9.345, 1.273, 7.773], [4.539, 5.926, 7.995], [3.61, 7.713, 9.834], [2.402, 7.455, 7.465], [9.012, 4.8, 15.08], [9.585, 5.311, 5.262], [0.774, 10.42, 11.328], [3.006, 2.923, 13.135], [4.741, 8.423, 7.516], [3.719, 8.938, 12.067], [9.274, 8.788, 12.898], [5.104, 2.772, 8.618], [7.048, 8.003, 11.251], [5.697, 9.625, 5.439], [1.774, 3.389, 7.972], [3.406, 4.842, 11.309], [5.662, 4.224, 6.504], [8.263, 4.955, 12.377], [3.788, 7.325, 8.272], [6.688, 9.038, 10.021], [4.394, 4.509, 23.402], [7.894, 9.762, 23.42], [6.144, 1.845, 22.305], [7.894, 0.73, 22.028], [4.852, 8.392, 16.726], [2.946, 6.85, 20.136], [6.146, 8.467, 23.789], [4.395, 3.256, 21.817], [7.898, 8.511, 21.835], [10.349, 7.287, 17.012], [7.438, 1.581, 17.729], [6.142, 5.656, 23.834], [6.141, 0.411, 23.841], [0.513, 4.723, 17.437], [9.723, 10.377, 18.432], [0.204, 3.468, 15.722], [4.338, 0.546, 19.69], [5.759, 8.447, 15.006], [6.182, 1.387, 20.126], [4.394, 0.729, 22.02], [9.565, 8.287, 18.658], [0.457, 3.572, 19.706], [4.394, 9.763, 23.417], [0.894, 0.73, 22.021], [0.894, 4.511, 23.407], [7.842, 5.674, 19.824], [4.397, 8.509, 21.833], [4.185, 5.361, 19.714], [7.893, 4.509, 23.405], [2.671, 10.43, 18.399], [2.644, 0.413, 23.838], [9.438, 7.55, 13.935], [6.207, 6.917, 20.211], [6.536, 6.46, 15.15], [2.646, 7.099, 22.314], [9.641, 3.217, 23.78], [9.767, 1.702, 20.23], [9.207, 4.313, 19.471], [6.217, 8.095, 18.303], [2.774, 2.758, 17.84], [9.647, 8.47, 23.79], [8.067, 0.742, 19.437], [6.247, 4.368, 19.434], [0.882, 2.149, 18.364], [7.895, 5.985, 22.022], [9.644, 1.848, 22.309], [4.181, 4.217, 17.805], [9.646, 7.1, 22.315], [2.646, 5.658, 23.835], [4.799, 6.553, 18.228], [2.444, 6.646, 17.024], [4.844, 9.226, 19.251], [2.613, 1.515, 20.26], [2.646, 3.218, 23.773], [0.89, 3.257, 21.823], [9.645, 0.412, 23.842], [2.644, 1.846, 22.303], [7.894, 3.257, 21.82], [5.151, 4.619, 13.149], [9.644, 5.658, 23.835], [0.896, 5.982, 22.021], [9.645, 1.89, 15.83], [0.895, 8.508, 21.833], [6.028, 3.099, 17.914], [0.894, 9.764, 23.416], [6.145, 7.1, 22.313], [6.143, 3.215, 23.774], [0.986, 0.288, 19.414], [7.668, 9.295, 19.162], [9.425, 7.034, 20.183], [4.396, 5.982, 22.016], [2.644, 8.47, 23.787], [6.49, 0.52, 12.769], [5.86, 10.391, 14.639], [2.989, 8.199, 18.45], [0.941, 5.667, 15.104], [8.489, 6.82, 15.853], [7.479, 8.795, 16.289], [4.179, 7.23, 14.378], [0.451, 3.383, 13.63], [10.251, 5.571, 13.274], [6.176, 3.964, 16.185], [2.151, 2.961, 16.032], [0.193, 9.27, 12.282], [4.536, 1.714, 18.027], [7.107, 4.176, 14.268], [7.238, 2.095, 13.907], [4.359, 6.88, 12.371], [7.956, 0.649, 15.628], [4.476, 5.811, 16.164], [7.879, 6.751, 18.059], [1.294, 3.228, 11.175]]}, "structure_after_r2SCAN": {"cell_angstrom": [10.5, 10.5, 29.0], "elements": "Si O O O O O Si Si Si O O Si O O O O Si O Si O O Si Si O O O Si O O Si O O Si Si O Si O Si O O Si Si Si O O O O O Si O O O O O O O O O Si O O O Si O Si O Si O O O Si O Hf Hf Hf O O O O O O O O O O O O Hf Hf Hf O O Hf Hf Hf O Hf Hf O Hf Hf O O O O O Hf O O O Hf Hf O Hf O O O Hf O Hf O O O O O O O O Hf O O O O O O Hf Hf Hf O Hf O O O O Y O Lu O Lu O O O Lu O O O O Lu O Y Y Y O O", "tags": "11100010111010010101100000010100011110001100100101010010101101101001010122221122211221111112112221212121112211112111221221111222221221212221112211111111111111111111", "positions_angstrom": [[1.057, 5.944, 16.526], [8.921, 5.297, 9.799], [4.472, 10.174, 9.877], [1.648, 9.165, 5.536], [3.771, 7.743, 5.158], [7.476, 1.032, 5.799], [1.519, 2.467, 12.587], [8.667, 5.42, 8.212], [7.708, 5.047, 10.862], [1.15, 5.743, 11.529], [6.921, 3.752, 10.267], [5.131, 8.196, 5.945], [8.418, 9.887, 13.29], [7.151, 5.95, 8.092], [3.136, 3.356, 7.102], [6.628, 6.323, 10.821], [9.757, 3.975, 6.19], [1.0, 8.61, 18.97], [4.71, 3.02, 7.074], [4.956, 2.456, 11.347], [1.919, 4.53, 9.111], [0.182, 9.459, 6.152], [2.316, 7.725, 5.855], [6.136, 0.165, 7.822], [9.752, 8.157, 5.815], [8.655, 4.036, 7.379], [6.038, 0.501, 6.262], [1.97, 9.828, 10.262], [9.465, 2.635, 5.385], [1.897, 4.605, 10.73], [4.958, 1.707, 6.136], [1.26, 6.576, 5.435], [10.224, 6.617, 6.0], [3.394, 9.167, 10.584], [1.27, 0.899, 12.37], [5.896, 2.559, 10.014], [8.601, 7.964, 11.424], [5.891, 5.716, 7.104], [1.317, 1.88, 8.403], [0.708, 3.971, 6.907], [5.994, 10.238, 9.349], [4.199, 3.586, 12.275], [0.189, 0.71, 8.562], [9.818, 6.382, 7.571], [6.143, 8.294, 12.41], [0.458, 9.828, 7.728], [9.933, 0.17, 5.436], [6.613, 1.069, 10.135], [9.016, 1.282, 6.153], [2.438, 3.975, 19.307], [6.062, 6.858, 5.93], [10.296, 0.469, 10.119], [9.345, 1.273, 7.773], [4.539, 5.926, 7.995], [3.618, 7.677, 9.832], [2.402, 7.455, 7.465], [9.085, 4.648, 14.993], [9.585, 5.311, 5.262], [0.789, 10.328, 11.263], [3.064, 2.753, 13.051], [4.741, 8.423, 7.516], [3.577, 8.83, 12.097], [9.295, 8.64, 12.764], [5.104, 2.772, 8.618], [7.037, 7.891, 11.135], [5.697, 9.625, 5.439], [1.774, 3.389, 7.972], [3.499, 4.695, 11.248], [5.662, 4.224, 6.504], [8.292, 4.841, 12.324], [3.788, 7.325, 8.272], [6.751, 8.905, 9.861], [4.432, 4.374, 23.195], [7.932, 9.626, 23.214], [6.181, 1.71, 22.099], [7.932, 0.594, 21.821], [4.946, 8.249, 16.631], [2.958, 6.679, 19.941], [6.183, 8.332, 23.583], [4.432, 3.121, 21.61], [7.935, 8.376, 21.628], [10.416, 7.105, 16.862], [7.504, 1.442, 17.559], [6.179, 5.521, 23.628], [6.178, 0.275, 23.635], [0.608, 4.56, 17.307], [9.758, 10.225, 18.241], [0.257, 3.282, 15.619], [4.383, 0.404, 19.514], [5.828, 8.325, 14.914], [6.221, 1.278, 19.914], [4.432, 0.594, 21.813], [9.619, 8.134, 18.482], [0.481, 3.427, 19.474], [4.431, 9.628, 23.21], [0.931, 0.595, 21.814], [0.931, 4.375, 23.201], [7.892, 5.507, 19.658], [4.434, 8.373, 21.627], [4.159, 5.153, 19.557], [7.93, 4.374, 23.199], [2.714, 10.322, 18.179], [2.681, 0.278, 23.631], [9.503, 7.418, 13.807], [6.292, 6.815, 20.025], [6.598, 6.311, 14.97], [2.683, 6.964, 22.108], [9.678, 3.082, 23.574], [9.82, 1.561, 20.017], [9.221, 4.155, 19.204], [6.238, 7.911, 18.256], [2.834, 2.527, 17.651], [9.684, 8.334, 23.584], [8.116, 0.595, 19.257], [6.257, 4.244, 19.308], [0.908, 2.002, 18.139], [7.932, 5.849, 21.815], [9.681, 1.712, 22.103], [4.216, 4.009, 17.645], [9.683, 6.965, 22.109], [2.683, 5.522, 23.628], [4.822, 6.37, 18.097], [2.519, 6.494, 16.858], [4.85, 9.079, 19.119], [2.65, 1.372, 20.04], [2.683, 3.082, 23.566], [0.927, 3.122, 21.617], [9.682, 0.277, 23.635], [2.682, 1.711, 22.097], [7.931, 3.122, 21.614], [5.172, 4.488, 13.152], [9.681, 5.522, 23.629], [0.933, 5.847, 21.814], [9.735, 1.686, 15.654], [0.932, 8.372, 21.627], [6.078, 2.938, 17.811], [0.931, 9.629, 23.21], [6.182, 6.964, 22.107], [6.18, 3.08, 23.568], [1.021, 0.15, 19.208], [7.712, 9.159, 18.962], [9.478, 6.876, 19.987], [4.433, 5.847, 21.81], [2.682, 8.334, 23.581], [6.497, 0.441, 12.689], [5.871, 10.268, 14.524], [3.035, 8.052, 18.266], [1.035, 5.501, 14.964], [8.53, 6.69, 15.723], [7.609, 8.684, 16.009], [4.222, 7.1, 14.315], [0.491, 3.253, 13.523], [10.307, 5.433, 13.206], [6.265, 3.85, 16.109], [2.211, 2.766, 15.85], [0.208, 9.119, 12.127], [4.62, 1.524, 17.834], [7.164, 4.046, 14.202], [7.294, 1.97, 13.814], [4.31, 6.79, 12.33], [8.021, 0.486, 15.493], [4.567, 5.635, 16.045], [7.92, 6.617, 17.888], [1.387, 3.114, 11.101]]}, "run_times": ["melt and quench of 2 cells with the learned potential PET-MAD, 64 runs (164 atoms): 2,047 to 5,212 s each on 4 vCPUs (AMD EPYC, Intel Xeon).", "r²SCAN relaxation, 128 runs (164 atoms): 135 to 1,045 s each on 16 vCPUs (AMD EPYC, Intel Xeon).", "HSE06 single point, 4 runs (164 atoms): 810 to 1,024 s each on 16 vCPUs (Intel Xeon)."]}